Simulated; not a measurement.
{"property": "core-level binding energies and their shifts (XPS)", "surface": "bare Cu(100)", "species": "O2 (oxygen), adsorbed whole. 2 of its O are each bonded to 2 Cu of the surface.", "structure_from": "r²SCAN+rVV10 in our DFT code relaxed it, after a search with a learned potential. It's the lowest structure found in which the adsorbate stays whole, and its reactions, which may lead lower, weren't searched for. In that functional it lies at -2.05 eV from the clean slab and the free adsorbate.", "series": ["Core levels after adsorption of light diatomic gases on bare Cu(100), changing the molecule", "Core levels after adsorption of oxidants on bare Cu(100), changing the oxidant", "Core levels after adsorption of O2 on bare Cu, changing the face"], "slab": "The slab was cut from the bulk crystal, with 4 atomic layers. The lowest 2 are held at the bulk's places. Here its cell has 64 Cu and 2 O in all, on 1.01 nm², which makes 0.99 of the added species per nm².", "definition": "A binding energy is the energy that takes one electron out of that atom's core shell, with the other electrons relaxed and the nuclei held, as in the main line of an X-ray photoelectron spectrum (XPS). It counts from the Fermi level. For a shift from a gas, the clean face's work function is added. A shift is this line less the other, so that a positive one is a higher binding energy. Its initial-state part is the change in the depth of the shell's Kohn–Sham level without a hole, and its final-state part is the rest, which is negative where the hole is better screened. Satellites, multiplets and vibrations are left out.", "method": "Plane-wave PAW DFT in VASP 6.6.1, in r²SCAN, RPBE and PBEsol, all on that one structure, with a cutoff of 450 eV, real-space projectors, Gaussian smearing of 0.15 eV, a shifted 4×4 mesh, and the Coulomb kernel cut off across the vacuum. The PAW files are Cu and O. Each energy is the difference of two self-consistent total energies, with and without the hole (ΔSCF). The hole is spherical and has no spin, and the rest of the core is frozen. The runs have no spin. The electron goes to the Fermi level. Our own classical correction, for a charge and its mirror image with the calculated dipole, takes out the repulsion of the hole's periodic images. Charges are Bader's, from critic2, and count the hole's own. They're only a rough guide to a shift, since a hole makes its atom's basin swell, and the border between two atoms of one element moves easily. So a species' gain of Bader electrons overstates what the hole draws from the slab, most of all where its atom is bonded to the surface. A bond here is a distance within about 0.4 Å of the sum of two covalent radii.", "scale": "The calculation gives only differences, so each functional is made to match one measured line of each element, which no shift depends on: O 1s at 539.9 eV in H2O gas (as given by Ozaki et al., 2016); Cu 2p3/2 at 932.7 eV from the Fermi level in copper (as given by the X-Ray Data Booklet).", "known_errors": "Our lab check was on faces of metals, clean and with atoms or small molecules. r²SCAN missed 19 measured shifts of the substrate's own top atoms by 0.07 eV on average, or 20% of their mean size (RPBE by 0.06 eV and PBEsol by 0.06 eV), and by 0.1 at most, and had the right sign in 15 of the 15 of 0.2 eV or more. It missed 34 binding energies by 0.20 eV on average, or 0.05% (RPBE by 0.26 eV and PBEsol by 0.27 eV), and by 0.7 at most. In a change of those from one species or surface to another it missed by 0.29 eV, or 23% of the changes' mean size. That met our own marks. On the molecules by which we chose the PAW files, r²SCAN's shifts differed on average from those of all-electron PySCF, whose whole core relaxes, by 0.03 eV for O (2%; 8 molecules; 0.05 eV in the final-state part alone) and 0.09 eV for Cu (16%; 3 molecules; 0.10 eV in the final-state part alone). In tests on Al, Cu or Ru, a line moved by 0.02 eV on average and 0.07 at most with the holes twice as far apart, at the same coverage (6 holes, in PBEsol); by 0.01 eV on average and 0.02 at most with a finer k-mesh (6 holes, in PBEsol); by 0.04 eV on average and 0.14 at most with a cutoff of 600 eV and exact projectors (6 holes, in r²SCAN). At the top of a tall species the holes' distance moved one by 0.11 eV. No thicker slab of a metal was tested. No shift of a surface species from a free molecule was checked against measurements, and such a one also has the error of the face's vacuum level. The lines are for this coverage, and include the field of the species in the other cells. In three PBEsol tests outside metals, a quarter of the coverage moved a line by 0.14 to 0.37 eV, or 14 to 27% of the species' change to the vacuum level. A line also depends on its structure: bonds 0.02 Å shorter moved one molecule's Hf 4f by 0.22 eV.", "substrate": {"about": "Its own lines are of a hole in a supercell of 64 atoms of the bulk crystal, at the slab's calculated lattice. The scales' crystals have lattices of their own, so even a pure metal's line can differ a little from the one that sets its scale.", "binding_energy_eV": {"Cu 2p3/2": {"r²SCAN": 932.8, "RPBE": 932.81, "PBEsol": 932.81}}, "clean_face's_work_function_eV": {"r²SCAN": 4.59, "RPBE": 4.37, "PBEsol": 4.68}, "work_function_with_the_species_in_r²SCAN_eV": 5.01}, "lines": [{"line": "O 1s", "atom": "O1", "which_is": "O in O2, bonded to O, and to 2 Cu of the surface", "atoms_like_it_with_itself": 2, "bond_lengths_ang": {"O": [1.5], "surface Cu": [1.93, 1.93]}, "height_over_the_clean_face's_outermost_heavy_atom_ang": 1.4, "binding_energy_eV": {"r²SCAN": 530.43, "RPBE": 530.49, "PBEsol": 530.68}, "shifts": [{"from": "free H2O's O bonded to 2 H", "eV": {"r²SCAN": -4.88, "RPBE": -5.04, "PBEsol": -4.54}, "initial-state_part_in_r²SCAN_eV": 1.23, "final-state_part_in_r²SCAN_eV": -6.11}], "in_r²SCAN": {"bader_charge_without_and_with_the_hole_e": [-0.56, -0.42], "species'_gain_of_bader_electrons_with_the_hole": 0.78, "correction_for_the_hole's_images_already_included_eV": 0.0}}, {"line": "Cu 2p3/2", "atom": "Cu2", "which_is": "surface Cu bonded to 8 Cu, and to O of the species", "atoms_like_it_with_itself": 4, "bond_lengths_ang": {"Cu": "2.47 to 2.65", "species O": [1.94]}, "height_over_the_clean_face's_outermost_heavy_atom_ang": 0.1, "binding_energy_eV": {"r²SCAN": 932.3, "RPBE": 932.33, "PBEsol": 932.34}, "shifts": [{"from": "the substrate's own line", "eV": {"r²SCAN": -0.5, "RPBE": -0.48, "PBEsol": -0.47}, "initial-state_part_in_r²SCAN_eV": -0.46, "final-state_part_in_r²SCAN_eV": -0.04}], "in_r²SCAN": {"bader_charge_without_and_with_the_hole_e": [0.23, 0.71], "correction_for_the_hole's_images_already_included_eV": 0.0}}], "agreement_of_the_functionals": {"shifts_whose_sign_they_agree_on": 2, "shifts_whose_sign_they_disagree_on": 0, "their_mean_span": "0.26 eV, or 10% of the shifts' mean size"}, "clean_face's_top_atoms'_binding_energies_in_r²SCAN_eV": ["Cu bonded to 8 Cu, 0.0 Å deep: 932.43", "Cu bonded to 12 Cu, 1.7 Å deep: 932.76"], "structure": {"about": "In Å, with z along the outward normal. The atoms with lines are numbered, and the rest of the species and the slab's nearest atoms follow.", "cell_ang": [[10.07, 0.0, 0.0], [0.0, 10.07, 0.0], [0.0, 0.0, 17.0]], "atoms": ["O1 0.00 0.00 0.00", "Cu2 -1.32 2.06 -1.29", "O 0.00 1.50 0.00", "Cu -1.33 -0.55 -1.29", "Cu 1.33 -0.55 -1.29", "Cu 1.33 2.06 -1.29", "Cu -2.51 3.26 -3.10", "Cu -3.80 2.01 -1.39", "Cu -2.50 0.75 -3.10", "Cu -1.26 4.56 -1.39", "Cu 0.00 3.25 -3.10", "Cu 0.00 0.75 -3.13", "Cu -3.78 4.53 -1.37", "Cu 0.00 8.32 -3.10", "Cu -3.80 -0.51 -1.39", "Cu -1.26 7.02 -1.39", "Cu 1.26 4.56 -1.39", "Cu 1.27 7.02 -1.39"]}, "run_times": ["the ground state of a slab in VASP, in PBEsol and then RPBE and then r²SCAN (66 atoms): 1,598 s on 16 vCPUs (AMD EPYC).", "a core hole of a slab in VASP, in PBEsol and then RPBE and then r²SCAN, 2 runs (66 atoms): 1,456 to 1,964 s each on 16 vCPUs (AMD EPYC, Intel Xeon)."]}